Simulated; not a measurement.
{"formula": "W2MoSe2S4", "space_group": "P-6m2", "property": "self-trapping of a carrier as a small polaron", "of": {"carrier": "hole"}, "method": {"name": "r²SCAN+rVV10 supercell at one k-point, searched from several distortions in PBEsol, with the carrier's self-interaction avoided by taking its energy from an orbital of the distorted, neutral cell and its forces from a run with a twentieth of it", "program": "VASP 6.6.1, with our DFT code for the permittivities", "known_error": "In 34 cases in oxides and halides, of which only three were free holes, it agreed with measurement on whether a carrier traps itself."}, "notes": ["A starting distortion around a single atom was calculated for Mo, Se and S, and for no other element.", "Only a few of the crystal's bonds and sites were distorted, so a trap elsewhere isn't ruled out.", "The values leave out spin–orbit coupling.", "The remaining notes are on the crystal's structure and ground state.", "The gap in r²SCAN+rVV10 is typically 20 to 30% too narrow, by our tests."], "structure": {"cell": {"a": 3.21, "c": 19.655}, "sites": [["W", "2g", 0, 0, 0.327], ["Mo", "1c", "1/3", "2/3", 0], ["Se", "2g", 0, 0, 0.086], ["S", "2h", "1/3", "2/3", 0.2481], ["S", "2h", "1/3", "2/3", 0.4058]], "relaxed_in": "r²SCAN+rVV10", "starting_structure": "a calculated one from the Alexandria database"}, "values": {"trapping_energy_eV": 0.0}, "ground_state": {"method": "r²SCAN+rVV10", "program": "our DFT code", "energy_above_hull_meV_per_atom": 20, "magnetic_order": "none"}, "notes_on_the_results": {"notes": ["The supercell has 81 atoms, and its images lie 9.6 Å apart. In that cell, at one mean-value k-point, away from Γ, VASP relaxed seven starting distortions with PBEsol, in which none bound the hole, and then the likeliest of them with r²SCAN+rVV10. In r²SCAN+rVV10, at that k-point, the undistorted cell's highest filled orbital is 47% on W, 28% on Mo, 14% on S and 11% on Se, counting only what lies within spheres about the atoms.", "No self-trapped hole was found. From the likeliest starting structure it spread too far to count as localised in both functionals, even when the forces that it exerts on the atoms were artificially increased. So the trapping energy is given as 0. A large polaron, wider than the cell, isn't ruled out."]}, "run_times": {"this_property": ["Our DFT code, r²SCAN single point, 2 runs (9 atoms): 16 s (98 k-points) and 18 s (288 k-points) on 4 vCPUs (AMD EPYC).", "Our DFT code, r²SCAN single point with band energies, 3 runs (9 atoms, 98 k-points): from 13 s (bands at 28 k-points) to 22 s (bands at 67 k-points) on 4 vCPUs (AMD EPYC), summing to 48 s.", "Our DFT code, r²SCAN DFPT Γ-point phonons, permittivity and Born charges with their ground state (9 atoms, 200 k-points, further k-points of its own for the field's response): 52 s on 16 vCPUs (Intel Xeon)."]}}